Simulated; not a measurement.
{"formula": "Cr2MnCo5", "space_group": "I4/mmm", "property": "Bader charges", "method": {"name": "r²SCAN, with Bader's analysis of the density", "program": "our DFT code", "known_error": "In our tests on over 100 crystals, our DFT code's and VASP's mean charges of an element differed by 0.01 e in the median, and by about 0.3 e at most, in perchlorates, where our DFT code's match a calculation with all the electrons."}, "notes": ["Sites are numbered by element in the order of the structure's list, and are given only where an element's atoms differ by 0.05 e or more.", "A Bader charge is not an oxidation state: in a salt it's usually smaller, and in an alloy it also counts how the atoms share the space.", "Our own script averages the atoms' charges, and gives any maximum of the density on a bond between two like atoms of a non-metal or metalloid to those atoms.", "Electrons between the atoms, as in an electride, count as an atom's unless the density has a maximum there.", "The remaining notes are on the crystal's structure and ground state.", "r²SCAN puts the magnetic metals Cr, Fe and Co too low in energy beside many of their compounds, so one that has been made can seem unstable, most of all where that element is among its competing phases.", "r²SCAN can give a metal moments that are too large, or that the real one lacks, and can choose the wrong order."], "structure": {"cell": {"a": 3.495, "c": 15.501}, "sites": [["Cr", "4e", 0, 0, 0.2474], ["Mn", "2a", 0, 0, 0], ["Co", "2b", 0, 0, 0.5], ["Co", "8g", 0, 0.5, 0.1227]], "relaxed_in": "r²SCAN", "starting_structure": "a calculated one from the Alexandria database"}, "values": {"mean_charges_e": {"Cr": 0.44, "Mn": 0.48, "Co": -0.27}, "charges_of_unlike_sites_e": {"Co1": -0.19, "Co2": -0.29}, "mean_basin_volumes_Å3": {"Cr": 11.2, "Mn": 10.7, "Co": 12.3}}, "ground_state": {"method": "r²SCAN", "program": "our DFT code", "energy_above_hull_meV_per_atom": 171, "magnetic_order": "antiferromagnetic"}, "run_times": {"this_property": ["Our DFT code, r²SCAN single point with Bader charges (16 atoms, 484 k-points, spin-polarised): 92 s on 16 vCPUs (AMD EPYC)."]}}